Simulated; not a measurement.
{"formula": "Rh4SnAs3", "space_group": "Pm", "property": "orbital make-up of the electronic states", "method": {"name": "r²SCAN, with Löwdin's projections of the states", "program": "our DFT code", "known_error": "In our tests on 61 crystals, our DFT code and VASP agreed within 0.05 eV on a centre and 1 point on a share nine times in ten, but another choice of orbitals often changes a share by 10 to 60% of itself, and typically moves a centre by 0.1 eV, or by 0.3 for an early metal's d and 0.7 for a metal's p."}, "notes": ["Our DFT code projects the states on free atoms' orbitals, made orthogonal by Löwdin's method, and our own script averages over energy, so counts and shares are approximate.", "A shell's centre is the mean energy of the middle 80% of its filled states, over all its element's atoms, and its marks are the means around their 10% and 90% points. Its count includes its share of the bonds, so a formally empty shell has one too.", "Energies are from the Fermi level, and states are counted down to −12 eV, or −17 for Sn 5s, Sn 5p, As 4s and As 4p. A shell may have gaps between its marks, so its centre is a mean and needn't be a level. Weight in a distant band can pull a mark far out, and the centre too.", "Densities of states are of both spins, and are converged to about 5%, except beside narrow peaks and in dips. Those at the Fermi level are averaged over about 0.1 eV, so beside a steep edge they take in its tail.", "The rest of the states lies in shells that aren't named, such as most elements' outer s, or in no orbital, as between the atoms. Most metals' empty p shells aren't projected on, so their neighbours' counts and shares take in part of that weight.", "These states are calculated without spin–orbit coupling, which would split Sn 5p."], "structure": {"cell": {"a": 5.711, "b": 3.66, "c": 6.226, "beta": 90.17}, "sites": [["Rh", "1a", 0, 0, 0], ["Rh", "1a", 0.4894, 0, 0.9103], ["Rh", "1b", 0.0038, 0.5, 0.3709], ["Rh", "1b", 0.48, 0.5, 0.4985], ["Sn", "1a", 0.8023, 0, 0.6063], ["As", "1a", 0.3007, 0, 0.2813], ["As", "1b", 0.1897, 0.5, 0.7811], ["As", "1b", 0.6961, 0.5, 0.1081]], "relaxed_in": "r²SCAN", "starting_structure": "a calculated one from the Open Quantum Materials Database"}, "values": {"filled_shells": {"Rh 4d": {"electrons_per_atom": 8.3, "centre_eV": -3.05, "lower_mark_eV": -5.5, "upper_mark_eV": -1.3}, "Sn 5s": {"electrons_per_atom": 1.4, "centre_eV": -8.22, "lower_mark_eV": -9.5, "upper_mark_eV": -3.7}, "Sn 5p": {"electrons_per_atom": 2.5, "centre_eV": -3.92, "lower_mark_eV": -8.0, "upper_mark_eV": -1.2}, "As 4s": {"electrons_per_atom": 1.6, "centre_eV": -12.07, "lower_mark_eV": -13.3, "upper_mark_eV": -6.8}, "As 4p": {"electrons_per_atom": 3.3, "centre_eV": -4.64, "lower_mark_eV": -6.8, "upper_mark_eV": -1.5}}, "states_at_the_fermi_level_per_eV_per_atom": 0.42, "mean_states_per_eV_per_atom_in_ranges_from_the_fermi_level": {"−1.5 to 0 eV": 0.55, "−0.3 to 0 eV": 0.34, "0 to 0.3 eV": 0.38, "0 to 1.5 eV": 0.43}, "shares_at_the_fermi_level_percent": {"Rh 4d": 63, "As 4p": 21, "As 4s": 6, "Sn 5p": 4, "Sn 5s": 1, "the rest": 4}, "states_at_the_fermi_level_per_eV_per_atom_of_its_element": {"Rh 4d": 0.53, "Sn 5s": 0.036, "Sn 5p": 0.15, "As 4s": 0.07, "As 4p": 0.24}}, "ground_state": {"method": "r²SCAN", "program": "our DFT code", "energy_above_hull_meV_per_atom": 32, "magnetic_order": "none"}, "notes_on_the_results": {"notes": ["Within 1.5 eV of the Fermi level the density of states, per eV and atom and averaged over about 0.1 eV, is highest (1.06) at −1.30 eV. Within 1.5 eV of the Fermi level it is lowest (0.19) at −0.40 eV."]}, "run_times": {"this_property": ["Our DFT code, r²SCAN single point with density of states (8 atoms, 360 k-points, 2,376-point k-mesh for the density of states): 76 s on 16 vCPUs (AMD EPYC)."]}}